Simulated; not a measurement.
{"fragment": "NHN", "formula": "HN2", "face": "Ru(10-15)", "about": "Part of a network of reactions for the thermal atomic layer deposition of Ru on itself. The slab was cut from the crystal at rev-vdW-DF2's lattice (a = 2.711, c = 4.276 Å), and is 7.2 Å thick, with its lowest 50% of atoms held. It has narrow (0001) terraces, between steps of both close-packed sorts. In rev-vdW-DF2's tests of this slab with Cl, CO and an adatom, a finer k-mesh than the energies' moved an energy of adsorption by up to 0.01 eV (0.6%), a wider cell (where the site was the same) by 0.01 eV (0.6%), and more held layers by 0.13 eV (7.0%), where the percentages are of those energies' mean size.", "method": "Plane-wave PAW DFT. rev-vdW-DF2 made the structures and vibrations, from starts that learned potentials proposed, and r²SCAN+rVV10, optB88-vdW and RPBE are single points on those structures. optB88-vdW is close kin to rev-vdW-DF2, so their agreement shows little, and RPBE has no dispersion, so it binds large fragments too weakly. A star marks what is adsorbed. Each fragment is alone in its cell on a clean face, where a film that grows is crowded and rough. Energies are electronic, with no zero-point energy unless they say so. The slab is Ru80, with its lowest 40 atoms held, in a cell of 1.35 nm² by 22.5 Å, with a dipole correction. Its k-mesh is 2×2 shifted for structures and 3×3 for energies, which are extrapolated from a Gaussian smearing of 0.2 eV. Each energy had a search for lower electronic states. rev-vdW-DF2's also tested for a magnet, and the other methods have spin only where it found one. Free molecules and solids were relaxed in rev-vdW-DF2 too, in cells and meshes of their own, and each method has one cutoff for them and the slab. Atoms count as bonded within 1.22 times the sum of their covalent radii plus 0.1 Å, and hollows of different stacking aren't told apart. Wavenumbers are with the slab held still, so by the reduced mass the stretch of a bond to one of its atoms is too low, by up to about half where that atom is much the lighter.", "search": "The learned potential PET-MAD relaxed 40 starts, which were made by docking it at random sites. It then tried 16 changes to the lowest. Another learned potential relaxed 96 more starts. DFT relaxed 2 of the proposed structures.", "known_errors": ["Against 9 binding energies of H, O and small molecules on Ru, Rh and Ir, derived from measurements, the mean absolute error was 0.33 eV (29% of the mean size) in rev-vdW-DF2, 0.49 (43%) in r²SCAN+rVV10, 0.33 (29%) in optB88-vdW and 0.29 (25%) in RPBE. In rev-vdW-DF2, all of them were too strong. RPBE's error is mostly that of NH₃ and two alkanes, which it binds too weakly or not at all. In rev-vdW-DF2, 7 differences between them of over 0.2 eV (0.61 on average) were 25% off, and 100% had the right sign. So rev-vdW-DF2 missed our pass mark (0.2 eV and 25%, with differences under 50% off and 85% right in sign). Trends between faces are barely tested. No measured case had a halogen, a precursor or a large ligand, or was on Mo or a compound.", "A random 75 early fragments were searched again, about three times as hard and from another seed. In rev-vdW-DF2 that found a state over 0.1 eV lower (3% of a mean formation energy) in 6 of them, by at most 0.8 eV. The larger ones among them had had about 50 to 65 starts on PET-MAD, where later ones have 112."], "first_starts_that_became_something_else_on_PET-MAD": {"N2* + H*": 2}, "formation_energy_eV": {"reaction": "2 NH3(g) → NHN* + 2.5 H2(g)", "rev-vdW-DF2": 0.22, "r²SCAN+rVV10": 0.32, "optB88-vdW": 0.26, "RPBE": 1.22, "range": "1.00 eV, 198% of their mean size (0.10 eV without RPBE)", "signs": "agree"}, "in_rev-vdW-DF2": {"bonded": "N to 3 Ru; N to 2 Ru", "bonds_to_the_slab_Å": {"N1–Ru(s)": [2.01, 2.01, 2.05], "N2–Ru(s)": [2.13, 2.13]}, "own_bonds_Å": {"N1–N2": 1.41, "N2–H3": 1.03}, "bader_charge_e": -0.93, "bader_charges_e": {"N1": -0.65, "N2": -0.67, "H3": 0.39}, "work_function_eV": {"clean": 4.87, "with_it": 4.65}, "d_band_centre_of_the_bonded_atoms_when_clean_eV": -1.45, "largest_move_of_a_slab_atom_Å": 0.12, "wavenumbers_cm-1": "318 363 422 462 527 620 872 1212 3309", "structure_Å": "N1 0.00 0.00 -0.09; N2 1.10 0.12 0.79; H3 0.79 0.08 1.77; Ru(s) 0.12 1.44 -1.49; Ru(s) 0.43 -1.38 -1.49; Ru(s) -1.97 -0.21 -0.64; Ru(s) 2.37 1.58 -0.10; Ru(s) 2.65 -1.04 -0.10"}, "run_times": ["a search for a fragment's poses with the learned potential PET-MAD (83 atoms): 170 s on 16 vCPUs (AMD EPYC).", "relaxations with a learned potential, and not DFT (83 atoms): 14 s on one shared H100.", "rev-vdW-DF2 relaxation of a slab, 3 runs (80 to 83 atoms): 45 to 145 s each on 16 vCPUs (AMD EPYC).", "rev-vdW-DF2 single point on a slab, with a search for lower electronic states, 3 runs (80 to 83 atoms): 29 to 407 s each on 16 vCPUs (AMD EPYC).", "r²SCAN+rVV10 single point on a slab, with a search for lower electronic states, 2 runs (80 to 83 atoms): 156 to 190 s each on 16 vCPUs (AMD EPYC).", "optB88-vdW single point on a slab, with a search for lower electronic states, 2 runs (80 to 83 atoms): 54 to 100 s each on 16 vCPUs (AMD EPYC, Intel Xeon).", "RPBE single point on a slab, with a search for lower electronic states, 2 runs (80 to 83 atoms): 37 to 150 s each on 16 vCPUs (AMD EPYC, Intel Xeon).", "rev-vdW-DF2 force constants of an adsorbate by finite differences in the DFT code (83 atoms): 391 s on 16 vCPUs (AMD EPYC)."]}